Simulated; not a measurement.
{"formula": "Co3(N2H4)2(N3)6", "space_group": "P2_1/c", "property": "electric field gradients and quadrupole couplings", "method": {"name": "r²SCAN", "program": "dft", "known_error": "In our tests on 74 crystals, none a known magnet or with a U, 83 quadrupole couplings lay typically 10% from the measured ones, but small ones can be far off, and in four salts with nearly degenerate d orbitals Fe's Mössbauer splittings were mostly 1.6 to 3 times too large."}, "notes": ["The gradients are for atoms at rest. Vzz is the tensor's principal value of largest size. A coupling is the size of eQVzz/h, for the isotope's tabulated quadrupole moment Q (Stone, IAEA, INDC(NDS)-0833, 2021). A site's number counts its element's sites in the structure's order.", "The gradients are those of the magnetic state, whose order, uneven filling of the orbitals or slight distortion can give a site a gradient or an asymmetry that the structure's symmetry forbids. Where it makes a site's atoms differ, the largest is given. An NQR line leaves out the hyperfine field of that order, which would split it.", "Our tests had no ²H, and no ¹⁴N in a molecule. Where water or a CH₃, NH₃ or NH₄ group turns, a measured coupling is an average, and can be far smaller.", "The remaining notes are on the crystal's structure and ground state.", "r²SCAN makes azides too stable beside N₂. So an azide can seem stable though the real one would release energy by giving off N₂.", "r²SCAN can choose the wrong magnetic order, or give one to a crystal that really has none."], "caution": "Some of these results are doubtful; see the notes after them.", "structure": {"cell": {"a": 9.75, "b": 6.999, "c": 13.309, "beta": 128.42}, "sites": [["Co", "2a", 0, 0, 0], ["Co", "4e", 0.2963, 0.0474, 0.9202], ["N", "4e", 0.0443, 0.1426, 0.2247], ["N", "4e", 0.0682, 0.5859, 0.3804], ["N", "4e", 0.1545, 0.1949, 0.3281], ["N", "4e", 0.1833, 0.2244, 0.062], ["N", "4e", 0.2068, 0.6648, 0.6531], ["N", "4e", 0.2172, 0.6878, 0.1987], ["N", "4e", 0.2305, 0.5375, 0.2438], ["N", "4e", 0.3415, 0.153, 0.0877], ["N", "4e", 0.4405, 0.5623, 0.118], ["N", "4e", 0.453, 0.6904, 0.07], ["N", "4e", 0.4666, 0.6784, 0.5191], ["H", "4e", 0.1322, 0.1838, 0.487], ["H", "4e", 0.2143, 0.1928, 0.6372], ["H", "4e", 0.3912, 0.0535, 0.1583], ["H", "4e", 0.4286, 0.2633, 0.1221]], "relaxed_in": "r²SCAN", "starting_structure": "a measured one from the Crystallography Open Database"}, "values": {"sites": {"Co1": {"Vzz_1e21_V_per_m2": 11.4, "asymmetry": 0.88, "Vzz_axis": "at 52° to its shortest bond (to N)", "isotope": "59Co", "quadrupole_coupling_size_MHz": 115, "highest_NQR_line_MHz": 22.6}, "Co2": {"Vzz_1e21_V_per_m2": 11.1, "asymmetry": 0.22, "Vzz_axis": "at 53° to its shortest bond (to N)", "isotope": "59Co", "quadrupole_coupling_size_MHz": 113, "highest_NQR_line_MHz": 24.1}, "N1": {"Vzz_1e21_V_per_m2": -0.77, "asymmetry": 0.6, "isotope": "14N", "quadrupole_coupling_size_MHz": 0.381, "highest_NQR_line_MHz": 0.343}, "N2": {"Vzz_1e21_V_per_m2": 5.47, "asymmetry": 0.15, "isotope": "14N", "quadrupole_coupling_size_MHz": 2.71, "highest_NQR_line_MHz": 2.13}, "N3": {"Vzz_1e21_V_per_m2": -3.07, "asymmetry": 0.98, "isotope": "14N", "quadrupole_coupling_size_MHz": 1.52, "highest_NQR_line_MHz": 1.51}, "N4": {"Vzz_1e21_V_per_m2": -8.8, "asymmetry": 0.94, "isotope": "14N", "quadrupole_coupling_size_MHz": 4.35, "highest_NQR_line_MHz": 4.28}, "N5": {"Vzz_1e21_V_per_m2": 4.13, "asymmetry": 0.41, "isotope": "14N", "quadrupole_coupling_size_MHz": 2.04, "highest_NQR_line_MHz": 1.74}, "N6": {"Vzz_1e21_V_per_m2": -0.81, "asymmetry": 0.47, "isotope": "14N", "quadrupole_coupling_size_MHz": 0.402, "highest_NQR_line_MHz": 0.348}, "N7": {"Vzz_1e21_V_per_m2": 4.89, "asymmetry": 0.26, "isotope": "14N", "quadrupole_coupling_size_MHz": 2.42, "highest_NQR_line_MHz": 1.97}, "N8": {"Vzz_1e21_V_per_m2": 9.12, "asymmetry": 0.97, "isotope": "14N", "quadrupole_coupling_size_MHz": 4.51, "highest_NQR_line_MHz": 4.48}, "N9": {"Vzz_1e21_V_per_m2": -2.28, "asymmetry": 0.22, "isotope": "14N", "quadrupole_coupling_size_MHz": 1.13, "highest_NQR_line_MHz": 0.909}, "N10": {"Vzz_1e21_V_per_m2": -0.86, "asymmetry": 0.23, "isotope": "14N", "quadrupole_coupling_size_MHz": 0.426, "highest_NQR_line_MHz": 0.343}, "N11": {"Vzz_1e21_V_per_m2": 6.65, "asymmetry": 0.13, "isotope": "14N", "quadrupole_coupling_size_MHz": 3.29, "highest_NQR_line_MHz": 2.58}, "H1": {"Vzz_1e21_V_per_m2": 3.37, "asymmetry": 0.13, "isotope": "2H", "quadrupole_coupling_size_MHz": 0.233, "highest_NQR_line_MHz": 0.182}, "H2": {"Vzz_1e21_V_per_m2": 3.05, "asymmetry": 0.13, "isotope": "2H", "quadrupole_coupling_size_MHz": 0.211, "highest_NQR_line_MHz": 0.165}, "H3": {"Vzz_1e21_V_per_m2": 3.33, "asymmetry": 0.13, "isotope": "2H", "quadrupole_coupling_size_MHz": 0.23, "highest_NQR_line_MHz": 0.18}, "H4": {"Vzz_1e21_V_per_m2": 3.21, "asymmetry": 0.12, "isotope": "2H", "quadrupole_coupling_size_MHz": 0.222, "highest_NQR_line_MHz": 0.173}}}, "ground_state": {"method": "r²SCAN", "program": "dft", "energy_above_hull_meV_per_atom": 368, "magnetic_order": "ferromagnetic"}, "notes_on_the_results": {"notes": ["By Löwdin's projections, Co1's d orbitals hold 7.29 electrons, and dxy + dx²−y² − (dxz + dyz)/2 − dz² is +0.43, with z along the axis of Vzz; Co2's d orbitals hold 7.29 electrons, and dxy + dx²−y² − (dxz + dyz)/2 − dz² is +0.41, with z along the axis of Vzz. These counts move charge from anions to cations, so they compare only between sites with like neighbours, and to about 0.03 electron. A positive imbalance makes Vzz more positive, but uneven p orbitals, which aren't counted, often outweigh it.", "Where the asymmetry is near 1, Vzz's sign and axis say little.", "The remaining notes are on the crystal's structure and ground state.", "Without a U, the gap in r²SCAN of a compound with moments on an open d shell can be several times too narrow."]}, "run_times": {"this_property": ["r²SCAN single point with electric field gradients (66 atoms, 72 k-points, spin-polarised): 2.9 min on 16 vCPUs (AMD EPYC).", "r²SCAN single point (66 atoms, 72 k-points, spin-polarised): 3.2 min on 16 vCPUs (AMD EPYC).", "Together these used 99 vCPU-minutes."]}}